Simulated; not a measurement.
{"film": "amorphous In–Zn oxide (In:Zn = 1:3)", "defect": "two H in an oxygen vacancy", "method": "Plane-wave PAW DFT in VASP 6.6.1, with the potentials In_d, Ga_d_GW, Zn, O and H, at 450 eV, in a periodic amorphous cell of about 72 metal atoms, made self-consistent at the one k-point (¼, ¼, ¼). Each run begins with a rough one in PBEsol, which in a charged cell gives a BRMIX warning, as it starts from neutral atoms. Every run is a single point at a structure that r²SCAN relaxed in our DFT code, in a cell that a learned potential had quenched. A defect's structure is a minimum from a search about one site. It needn't be the lowest there, nor its charge the stable one. The cell has one defect for about 100 O, and a uniform background cancels any charge. Its O are matched to the perfect film's by the least movement, which also names any vacant site, and a distance from the defect is from the nearest of that site and its H. r²SCAN and LAK are meta-GGAs, and HSE06 is a screened hybrid. A quadrupole coupling, as NMR sees it, is C_Q = eQV_zz/h, where V_zz is the largest principal value in size of the electric field gradient at the nucleus, with the atoms at rest and no spin. η is that tensor's asymmetry, from 0 to 1, and near 1 the sign of C_Q means little. Q is 2.85783 for ²H, −25.58 for ¹⁷O, 772 for ¹¹⁵In, 107 for ⁷¹Ga and 122 for ⁶⁷Zn, in mb (Pyykkö, Mol. Phys. 116, 1328, 2018), the last good to 8%. The cores are frozen, so their polarisation is left out. The atoms described are any H, any hydroxyl's O, the nearest metal to any H on metal and, where electrons are trapped, the nearby metal or pair of metals whose spheres gain most s electrons in r²SCAN. Beside an H, those must also match the metals that hold the electrons in our DFT code. If that leaves no O or no metal, the most changed one is added, which is that within 4 Å whose 1s level the defect moves most, up or down. In, Ga and Zn count as bonded to O within 2.65, 2.35 and 2.5 Å, and to H within 2.45, 2.2 and 2.25, and H to O within 1.3.", "film's_making": "The film is modelled by 7 cubic, periodic and stoichiometric cells of 153 atoms, with no surface and no hydrogen of their own. A learned potential cooled each from a melt, at 30 K/ps from 1,900 to 700 K, at no pressure. Most compositions were cooled more slowly, but those like this one then tend to crystallise. 3 more of this film's cells were dropped for beginning to crystallise. r²SCAN relaxed the cells to zero pressure, though a cube keeps a shear stress of about 1 GPa, and aged them: it put a vacancy (neutral, and +2) or a proton at each O, or a hydride beside each metal atom, relaxed, undid that and relaxed again, and kept any form that was over 0.04 eV lower with no O–O or metal–metal bond. A wider search can still find lower ones. A sputtered or ALD film isn't made so, and its structure may differ.", "known_errors": "Against PySCF's r²SCAN with all electrons in 11 small molecules, the gradients at In, Ga and Zn were on average 10 to 12% too small with the usual potentials, and 2 to 4% with semicore ones, which free the next s and p shells. With either they were about 4% too small at O, and 3% too large at H. In four cells of amorphous InGaZnO₄, semicore potentials raised In's by 10%, Ga's by 9% and Zn's by 4%. No value here is corrected for that. In five defects' cells with the usual potentials, a cutoff of 600 eV or four k-points moved an element's in r²SCAN by under 1% on average. No larger cell was tried, and no second code has repeated a film.", "lab_check": "Against seven measured couplings of Zn, Ga and O in crystalline oxides and hydroxides, r²SCAN's median miss was 20%, which misses our bar of 15%, LAK's 20% and HSE06's 18%. r²SCAN's were 20 to 26% too small at three Ga, 43% at the one Zn, and up to 17% too large at three O. With semicore potentials, which we tried afterwards, its median miss was 18%. We found none at In or H, or in a film.", "series": "Quadrupole couplings: pairs of H in oxygen vacancies in amorphous In–Zn oxide (In:Zn = 1:3)", "cell": {"name": "cell 5, site 138", "atoms_with_no_defect": "In18 Zn54 O81", "side_Å": 12.4, "film's_density_g/cm³": 6.03}, "charge": "0", "hydrogen_is": "two H on metals", "metals_about_the_vacant_site_in_the_perfect_film": "In3Zn", "atoms_within_4_Å_of_the_defect_or_described_below,_by_their_numbers_in_this_cell,_xyz_in_Å": "the vacant site: 0.78 1.29 -0.91; H 152: 0.00 0.00 0.00; H 153: 0.77 1.76 -1.50; In 1: -0.86 0.93 -1.38; Zn 55: 1.67 -0.40 0.34; In 10: 2.00 2.09 -2.86; O 147: 1.81 1.56 0.90; O 116: -0.68 -2.25 0.52; O 73: 0.55 3.49 -3.40; O 101: 1.10 -1.16 -2.10; In 12: 0.66 3.30 0.87; Zn 31: -0.53 -1.44 2.35; O 139: -2.73 0.19 -0.62; O 148: 1.33 -0.86 2.34; O 91: -1.27 2.31 1.17; Zn 69: 0.26 -2.66 -1.25; O 142: 3.50 2.96 -1.67; Zn 34: -2.51 -1.62 0.26; O 109: -2.13 2.73 -1.90; O 104: -0.34 4.60 -0.36; O 123: -1.34 -0.14 -3.14; O 74: 3.50 0.51 -2.95; Zn 57: -2.95 1.02 1.24; O 106: 1.36 1.12 -4.78; Zn 64: 1.78 0.99 2.84; Zn 25: -1.17 4.27 -3.01; O 85: 3.36 -1.22 -0.23; In 6: 3.72 2.49 0.76; In 16: 0.52 -0.79 -4.12; Zn 35: 0.05 2.68 -5.05; O 77: 2.63 4.33 0.69; O 105: -3.22 -0.90 1.97; Zn 70: -2.32 -1.78 -2.65; In 8: 3.16 -1.52 -2.47; In 11: -2.32 3.86 -0.06", "nuclei": [{"nucleus": "²H of atom 152", "is": "an H on metal", "neighbours_(and_how_many_O_each_metal_has)": "Zn at 1.75 Å (3 O), In at 1.87 Å (3 O); nearest O at 2.41 and 2.55 Å", "C_Q_MHz": {"r²SCAN": 0.058, "LAK": 0.06, "HSE06": 0.061}, "η": {"r²SCAN": 0.3, "LAK": 0.3, "HSE06": 0.3}}, {"nucleus": "²H of atom 153", "is": "an H on metal", "neighbours_(and_how_many_O_each_metal_has)": "In at 1.84 Å (3 O), In at 1.87 Å (4 O); nearest O at 2.58 and 2.62 Å", "C_Q_MHz": {"r²SCAN": 0.068, "LAK": 0.071, "HSE06": 0.07}, "η": {"r²SCAN": 0.28, "LAK": 0.28, "HSE06": 0.28}}, {"nucleus": "¹⁷O of atom 73", "is": "the most changed O within 4 Å", "neighbours_(and_how_many_O_each_metal_has)": "Zn at 1.91 Å (4 O), Zn at 1.93 Å (4 O), In at 2.08 Å (4 O)", "from_the_defect_Å": 2.58, "in_the_perfect_film": "Zn at 1.94 Å (4 O), Zn at 1.99 Å (4 O), In at 2.22 Å (5 O), In at 2.24 Å (5 O)", "moved_from_there_Å": 0.86, "in_the_perfect_film_in_r²SCAN": {"C_Q_MHz": -2.71, "η": 0.69}, "C_Q_MHz": {"r²SCAN": 5.14, "LAK": 4.88, "HSE06": 5.31}, "η": {"r²SCAN": 0.89, "LAK": 0.87, "HSE06": 0.93}}, {"nucleus": "⁶⁷Zn of atom 55", "is": "the nearest metal to an H on metal", "neighbours": "O at 1.96, 2.05 and 2.08 Å; H at 1.75 Å; nearest metal Zn at 2.86 Å", "from_the_defect_Å": 1.75, "in_the_perfect_film": "O at 1.95, 1.98, 2.15 and 2.18 Å; nearest metal Zn at 2.98 Å", "moved_from_there_Å": 0.27, "in_the_perfect_film_in_r²SCAN": {"C_Q_MHz": -24.6, "η": 0.75}, "C_Q_MHz": {"r²SCAN": -21.0, "LAK": -21.5, "HSE06": -21.8}, "η": {"r²SCAN": 0.26, "LAK": 0.27, "HSE06": 0.26}}, {"nucleus": "¹¹⁵In of atom 1", "is": "the nearest metal to an H on metal", "neighbours": "O at 2.11, 2.15 and 2.26 Å; H at 1.84 and 1.87 Å; nearest metal In at 3.18 Å", "from_the_defect_Å": 1.74, "in_the_perfect_film": "O at 2.08, 2.08, 2.14, 2.17 and 2.24 Å; nearest metal In at 3.06 Å", "moved_from_there_Å": 0.67, "in_the_perfect_film_in_r²SCAN": {"C_Q_MHz": -135, "η": 0.95}, "C_Q_MHz": {"r²SCAN": 235, "LAK": 235, "HSE06": 243}, "η": {"r²SCAN": 0.66, "LAK": 0.63, "HSE06": 0.66}}], "other_atoms_within_4_Å": {"columns": "the atom (and its neighbours), its distance from the defect in Å, C_Q in MHz in the perfect film in r²SCAN, the same here in r²SCAN, LAK and HSE06, and η here in r²SCAN", "rows": ["In 10 (4 O and 1 H, was 5 O) 1.87 -154 -239 -236 -258 0.94", "O 147 (In2Zn2) 2.10 1.97 -2.43 -2.35 -2.51 0.93", "O 116 (InZn3) 2.41 2.48 3.12 3.05 3.14 0.49", "O 101 (In2Zn) 2.64 -3.05 -2.95 -2.84 -3.04 0.82", "In 12 (5 O, was 6 O) 2.69 -348 -236 -234 -250 0.64", "Zn 31 (4 O) 2.81 32.9 32.3 33.0 32.6 0.26", "O 139 (In2Zn2) 2.81 2.49 -2.27 -2.14 -2.40 0.49", "O 148 (Zn4) 2.83 -2.72 2.77 2.57 2.91 0.47", "O 91 (In2Zn2) 2.89 2.43 2.70 2.57 2.72 0.21", "Zn 69 (4 O) 2.95 -22.3 -21.2 21.6 -22.0 1.00", "O 142 (In3Zn, was In2Zn2) 2.99 -2.71 2.69 2.46 2.86 0.73", "Zn 34 (4 O) 3.00 17.2 21.0 21.4 21.5 0.33", "O 109 (In3Zn) 3.08 -2.05 -1.87 -1.76 -1.95 0.28", "O 104 (In2Zn) 3.25 4.67 4.83 4.46 5.09 0.19", "O 123 (In2Zn2) 3.28 -2.11 2.25 2.11 2.37 0.66", "O 74 (In3) 3.33 4.33 4.75 4.38 5.06 0.39", "Zn 57 (5 O) 3.36 19.0 23.9 24.5 24.1 0.46", "O 106 (In2Zn2) 3.40 2.38 2.72 2.62 2.85 0.73", "Zn 64 (4 O) 3.49 29.0 25.6 26.1 26.0 0.29", "Zn 25 (4 O) 3.51 -15.8 -12.3 -12.6 -12.8 0.47", "O 85 (InZn3) 3.58 2.81 4.01 3.84 4.14 0.57", "In 6 (6 O, was 5 O) 3.58 177 227 226 -237 0.99", "In 16 (5 O) 3.67 294 259 256 273 0.71", "Zn 35 (4 O) 3.74 15.1 -22.8 -23.0 -23.9 0.91", "O 77 (In2Zn2) 3.85 -1.56 1.61 1.53 1.75 0.96", "O 105 (Zn4) 3.88 -2.76 -2.55 -2.45 -2.62 0.64", "Zn 70 (4 O) 3.95 19.9 19.4 19.7 19.7 0.38", "In 8 (6 O) 3.99 -218 -170 -171 -179 0.57", "In 11 (6 O) 4.00 133 93 91 97 0.36"]}, "run_times": ["r²SCAN ground state, with core levels and field gradients, in VASP, 2 runs (153 to 154 atoms): 571 s each on 16 vCPUs (AMD EPYC).", "LAK ground state, with core levels and field gradients, in VASP (154 atoms): 697 s on 16 vCPUs (AMD EPYC).", "HSE06 ground state, with core levels and field gradients, in VASP (154 atoms): 2,135 s on 16 vCPUs (AMD EPYC)."]}